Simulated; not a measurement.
{"formula": "CuInCr4S8", "space_group": "R3m", "property": "band gap", "method": {"name": "HSE06, without phonons or spin–orbit coupling", "program": "dft", "known_error": "In our tests on 44 magnetic insulators of 3d metals, HSE06 missed the measured gap, mostly an edge of absorption, by 0.7 eV on average, and was usually too wide."}, "notes": ["The least direct gap is taken within one spin.", "HSE06's band edges were sought on its k-mesh, at points where the ground state's bands lie at or near their edges, and where its own levels pointed to a narrower gap. So a place that symmetry doesn't fix is usually taken from those bands, and is only rough.", "HSE06 can open a false gap in a magnetic chalcogenide, pnictide or intermetallic compound of V, Cr, Fe, Co or Ni that is really a metal, or make a real gap far too wide: in one of our tests three times the measured one.", "HSE06 with spin–orbit coupling isn't set up here for magnets.", "Spin–orbit coupling, which is left out, may change this gap.", "Coordinates of k are in the reciprocal axes of the conventional cell.", "The remaining notes are on the crystal's structure and ground state.", "Without a U, r²SCAN can turn an insulating sulfide or selenide with moments into a metal, as r²SCAN did GaV₄S₈ in our tests, though most such metals had no gap in HSE06 either.", "r²SCAN can give a metal moments that are too large, or that the real one lacks, and can choose the wrong order."], "caution": "The crystal's structure or ground state is in some doubt; see the notes after the results.", "structure": {"cell": {"a": 7.081, "c": 17.882}, "sites": [["Cu", "3a", 0, 0, 0], ["In", "3a", 0, 0, 0.3686], ["Cr", "3a", 0, 0, 0.7447], ["Cr", "9b", 0.1631, 0.8369, 0.2063], ["S", "3a", 0, 0, 0.1309], ["S", "3a", 0, 0, 0.6121], ["S", "9b", 0.1612, 0.8388, 0.4645], ["S", "9b", 0.1705, 0.8295, 0.9471]], "relaxed_in": "r²SCAN", "starting_structure": "a calculated one from the Materials Project"}, "values": {"band_gap_eV": 0.08, "gap_type": "indirect", "valence_top_at": "Γ", "conduction_bottom_at": "near k = (0.26, 0.47, 0.5)", "least_direct_gap_eV": 0.51, "least_direct_gap_at": "zone-boundary point k = (0, 0.5, 1)", "band_gap_with_spin_orbit_eV": null}, "ground_state": {"method": "r²SCAN", "program": "dft", "energy_above_hull_meV_per_atom": 111, "band_gap_eV": 0.0, "magnetic_order": "ferromagnetic"}, "notes_on_the_results": {"notes": ["Both edges belong to the majority spin.", "The remaining notes are on the crystal's structure and ground state.", "The crystal lies 111 meV per atom above another structure of this formula, one built by analogy with a form of AgInCr₄S₈, in space group F-43m.", "The Cr ions lie on a symmetry axis and, by a rough count from the net moment, may have their d level partly filled, and no run started from a Jahn–Teller distortion that alternates from ion to ion. So r²SCAN could have missed a gap that needs such a distortion, or an order of the orbitals or charges."]}, "run_times": {"this_property": ["HSE06 single point with band energies, 3 runs (14 atoms, 4×4×4 k-mesh, spin-polarised): from 1.7 min (bands at 4 k-points) to 1.9 min (bands at 5 k-points) on 16 vCPUs (AMD EPYC), summing to 5.5 min.", "PBEsol+U single point, 6 runs (14 atoms, 2×2×2 k-mesh, spin-polarised): 6 to 9 s each on 4 vCPUs (AMD EPYC), summing to 47 s.", "PBEsol+U search for the lowest filling of the orbitals (14 atoms, 2×2×2 k-mesh, spin-polarised, light settings): 27 s on 4 vCPUs (AMD EPYC).", "Together these used 93 vCPU-minutes."]}}